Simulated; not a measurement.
{"formula": "Sr2Au4SnGe3", "space_group": "P-4m2", "property": "optical response and colour of a metal", "method": {"name": "r²SCAN", "program": "dft", "known_error": "In our tests on 21 metals, its reflectance near 633 nm missed the measured one by 4 percentage points in the median, but by 19 to 28 in copper, TiN and AuAl₂, and in an earlier test by 38 in VN."}, "notes": ["The spectrum is that of independent particles, without local fields or spin–orbit coupling. The free electrons' damping isn't calculated, but taken as 0.1 eV. The transitions between bands are smeared by 0.1 eV, and their lifetimes, which would smooth peaks and dips, are left out.", "A reflectance is a flat surface's at normal incidence, and the colour is that of its mirror reflection in daylight. They and ε are means over polarisations. The film is free-standing and has that mean ε, and the sunlight is AM1.5G. The sphere is far smaller than the wavelength, and a value for a range is a mean over photon energy. The dip is the lowest clear local minimum from 390 to 750 nm, and its place is only rough.", "r²SCAN puts the filled d bands of Au too high, so any transitions from them begin too low, in a true metal by some tenths of an eV.", "The lowest plasmon is taken as the first energy at which ε₁ rises through zero with an ε₂ under 2, or under 5 if that zero is sharp. The strongest peak of energy loss can lie far higher. Over 8 eV ε₁ often grazes zero, so the plasmon can be many eV wide, and another zero could have counted. Its energy hasn't been tested against measurement."], "values": {"unscreened_plasma_energy_of_free_electrons_eV": 4.99, "least_unscreened_plasma_energy_over_polarisations_eV": 4.39, "polarisation_of_plasmon_and_onset": "across c", "lowest_plasmon_eV": 12.6, "interband_onset_eV": null, "reflectance_percent": {"450 nm": 47, "550 nm": 45, "633 nm": 52, "650 nm": 54}, "permittivity_at_633_nm": {"ε1": -3.4, "ε2": 11}, "dip_in_reflectance": {"wavelength_nm": 570, "reflectance_percent": 44}, "interband_ε2": {"0.5 eV": 84, "0.75 eV": 39, "1 eV": 21, "1.25 eV": 19, "1.5 eV": 14, "2 eV": 10, "3 eV": 11, "5 eV": 6.3}, "plasmonic_quality_−ε1/ε2_at_633_nm": 0.32, "colour_CIELAB": {"L*": 74, "a*": 3, "b*": -1, "C*": 3}, "sunlight_absorbed_by_an_opaque_piece_percent": 38, "daylight_through_a_10_nm_film_percent": 36, "width_of_hyperbolic_range_eV": 0.0, "absorption_of_a_small_sphere_in_water_um2_per_um3": {"400 to 700 nm": 22, "700 to 1350 nm": 6.6}, "mean_interband_ε2_from_800_to_2500_nm": 30}, "structure": {"cell": {"a": 4.523, "c": 10.94}, "sites": [["Sr", "2g", 0, 0.5, 0.2373], ["Au", "1a", 0, 0, 0], ["Au", "1b", 0.5, 0.5, 0], ["Au", "2g", 0, 0.5, 0.6444], ["Sn", "1c", 0.5, 0.5, 0.5], ["Ge", "1d", 0, 0, 0.5], ["Ge", "2g", 0, 0.5, 0.8752]], "relaxed_in": "r²SCAN", "starting_structure": "a calculated one from the Alexandria database"}, "ground_state": {"method": "r²SCAN", "program": "dft", "energy_above_hull_meV_per_atom": 9, "magnetic_order": "none"}, "notes_on_the_results": {"notes": ["The free electrons' plasma energy is 4.99 eV (5.3 across c and 4.4 along c). The plasmon is given for light polarised across c, where the crystal conducts best. With the transitions between bands, the lowest plasmon lies at 12.60 eV, where that polarisation's ε₁ rises through zero and ε₂, with the free electrons' part, is 0.92.", "For light polarised across c, the ε₂ of the transitions between bands is already over 1 at 0.3 eV, the lowest energy that is looked at, so no onset is given. A clear window, in which it stays under 1 just above the plasmon, is looked for only where the plasmon lies under 5 eV.", "Between 0.5 and 5 eV, a small sphere of it in water absorbs with its most prominent peak at 2.04 eV, where its cross-section for each volume is 22 μm² per μm³ and ε is −2.2 + 6.9i for the polarisation that absorbs most. By 5 eV that cross-section has risen further, to 74. The sphere's plasmon needs ε₁ near −3.5 and a small ε₂.", "From 2.16 eV to 3.21 eV, ε₁ is negative for one polarisation and positive for another, and that is the widest of several such stretches. But to count as hyperbolic it has to be larger in size than ε₂ in both, and no such range is 0.05 eV wide. Within that stretch it comes nearest at 2.56 eV, where ε is −3.6 + 12i across c and 4.0 + 10i along c."]}, "run_times": {"this_property": ["r²SCAN single point with independent-particle optics (10 atoms, 256 k-points, 128-point k-mesh for the optics, 152 bands, k·p interpolation between the k-points): 2.9 min on 4 vCPUs (Intel Xeon)."]}}